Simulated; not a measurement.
{"formula": "ScAlWO6", "space_group": "P-31c", "property": "Seebeck coefficient against doping and temperature", "of": {"carriers": "electrons"}, "method": {"name": "Boltzmann equation at a constant relaxation time, on HSE06's bands with spin–orbit coupling, as our own script fitted them to its levels and r²SCAN's", "program": "The DFT code and BoltzTraP2 26.3.1", "known_error": "In our only tests with gaps over 1 eV in r²SCAN, on three oxides and TiCoSb, whose gaps reach 2.2 eV, it fell short of all 14 measured coefficients, typically by a third. Our checks add no k-points between the lines that a note describes, so a value can occasionally be off by several times what they show, above all where many bands cross near an edge, as in a supercell."}, "notes": ["Each mass is that of one parabolic band with as many electrons and the same conductivity or Seebeck coefficient.", "The values without an axis are for grains of all orientations side by side.", "While one sign of carrier conducts, the coefficient depends on how the relaxation time changes with energy, and not on its length. The second set of values has scattering in proportion to the density of states, which in doped crystals missed measurements by more, nearly always falling short, and sometimes had the wrong sign.", "The highest power factor is sought among the dopings of 10¹⁷ to 10²¹ per cm³ that give the coefficient the carriers' own sign, and leave the Fermi level within 0.5 eV of the gap.", "Doping only moves the Fermi level in the static crystal's bands, which is crude at 10²¹ per cm³. Phonon drag and polarons are left out, and whether the crystal can be so doped or so heated isn't calculated.", "The remaining notes are on the crystal's structure and ground state.", "In a wide-gap oxide of Ti, V, Nb, Ta, Mo or W, the gap in r²SCAN is typically 0 to 15% below the measured edge of absorption, by our tests."], "structure": {"cell": {"a": 4.943, "c": 9.129}, "sites": [["Sc", "2b", 0, 0, 0], ["Al", "2c", "1/3", "2/3", 0.25], ["W", "2d", "2/3", "1/3", 0.25], ["O", "12i", 0.0024, 0.3542, 0.1363]], "relaxed_in": "r²SCAN", "starting_structure": "a calculated one from the Alexandria database"}, "values": {"net_doping_per_cm3": [1e+18, 1e+19, 1e+20, 1e+21], "seebeck_coefficient_microvolt_per_K": {"300 K": [-617, -421, -240, -90], "600 K": [-724, -526, -330, -145], "900 K": [-773, -574, -376, -183]}, "seebeck_coefficient_with_scattering_by_density_of_states_microvolt_per_K": {"300 K": [-493, -298, -128, -32], "600 K": [-628, -430, -238, -73], "900 K": [-698, -500, -303, -117]}, "seebeck_coefficient_by_axis_microvolt_per_K": {"a": {"300 K": [-620, -424, -242, -91], "600 K": [-725, -527, -331, -146], "900 K": [-771, -573, -375, -181]}, "c": {"300 K": [-606, -410, -231, -85], "600 K": [-720, -522, -326, -145], "900 K": [-777, -579, -382, -192]}}, "conductivity_over_relaxation_time_1e18_per_ohm_m_s": {"300 K": [0.02, 0.2, 1.9, 16], "600 K": [0.014, 0.14, 1.4, 11], "900 K": [0.0092, 0.092, 0.9, 7.8]}, "conductivity_over_relaxation_time_by_axis_1e18_per_ohm_m_s": {"a": {"300 K": [0.024, 0.24, 2.3, 19], "600 K": [0.017, 0.17, 1.6, 13], "900 K": [0.011, 0.11, 1.1, 9.3]}, "c": {"300 K": [0.013, 0.13, 1.2, 9.4], "600 K": [0.0085, 0.085, 0.83, 6.6], "900 K": [0.0056, 0.056, 0.55, 4.7]}}, "fermi_level_above_the_conduction_band_bottom_eV": {"300 K": [-0.11, -0.04, 0.02, 0.12], "600 K": [-0.3, -0.18, -0.06, 0.08], "900 K": [-0.52, -0.35, -0.17, 0.03]}, "conductivity_mass_in_electron_masses": {"300 K": [1.4, 1.4, 1.4, 1.8], "600 K": [2.0, 2.0, 2.1, 2.5], "900 K": [3.1, 3.1, 3.1, 3.6]}, "seebeck_mass_in_electron_masses": {"300 K": [2.6, 2.6, 2.9, 3.2], "600 K": [3.0, 3.0, 3.0, 2.9], "900 K": [2.9, 2.9, 2.9, 2.8]}, "highest_power_factor_over_relaxation_time_1e10_W_per_m_K2_s": {"300 K": 15, "600 K": 25, "900 K": 26}, "doping_at_that_power_factor_per_cm3": {"300 K": 4e+20, "600 K": 6e+20, "900 K": 9e+20}, "seebeck_coefficient_at_that_power_factor_microvolt_per_K": {"300 K": -141, "600 K": -181, "900 K": -192}, "gap_of_these_bands_eV": 4.3}, "ground_state": {"method": "r²SCAN", "program": "dft", "energy_above_hull_meV_per_atom": 44, "magnetic_order": "none"}, "notes_on_the_results": {"notes": ["The bands are r²SCAN's, corrected by a fit to HSE06's own levels at 38 k-points. Near the edges the fit misses a point that is left out of it by about 3 meV, on average.", "The bands have a gap of 4.30 eV, against a gap of 3.23 eV in r²SCAN with spin–orbit coupling.", "Within 0.3 eV of their bottom, the conduction bands have minima at Γ (one valley) and at M (3 valleys, 0.04 eV higher). Valleys with a barrier of under 15 meV between them count as one. Where two bands cross, the interpolation can make the crossing look like a valley.", "The sums count the calculated bands' states within 1.2 eV of the band edges, with BoltzTraP2's limit on the Fermi function's argument (fd._FD_XMAX) set to 60. For the second set, our script finds the mean squared velocity at each energy in bins of 0.005 meV, on up to eight randomly shifted k-meshes.", "BoltzTraP2 interpolated the bands from 378 k-points that symmetry leaves distinct, and misses further points near the edges by about 2 meV. The crystal's lattice planes lie up to 9.1 Å apart, so each k-point near a band edge was put on a line of 16 across the zone, at right angles to those planes. As a check, the sums were repeated with lines of half as many, and with a Fourier series that is smoother from one line to the next, each time with other random shifts. That changes the given tables of Seebeck coefficients and conductivities by 2% or less, with a coefficient's size taken as at least 86 μV/K and at most 500."]}, "run_times": {"this_property": ["r²SCAN+SOC single point with band energies, 5 runs (18 atoms, 75 k-points): from 12 s (bands at 6 k-points) to 37 s (bands at 64 k-points) on 16 vCPUs (Intel Xeon), summing to 1.9 min.", "Gaussian-process model of a hybrid's correction to the bands, 3 runs: 2 s each on 4 vCPUs (AMD EPYC), summing to 6 s.", "HSE06+SOC single point with band energies, 3 runs (18 atoms, 32 k-points, light settings): from 3.1 min (bands at 9 k-points) to 4.3 min (bands at 12 k-points) on 16 vCPUs (Intel Xeon), summing to 11 min.", "r²SCAN+SOC single point with band energies, 3 runs (18 atoms, 75 k-points): from 57 s (bands at 82 k-points) to 2.2 min (bands at 83 k-points) on 16 vCPUs (Intel Xeon), summing to 4.8 min.", "BoltzTraP2, band interpolation and Boltzmann transport, 3 runs (18 atoms, 16 bands): from 22 s to 25 s (both of those: 378 irreducible k-points) on 4 vCPUs (AMD EPYC), summing to 71 s.", "BoltzTraP2, band interpolation and search for valleys (18 atoms, 16 bands, 137 irreducible k-points): 4 s on 4 vCPUs (AMD EPYC).", "Together these used 4.8 vCPU-hours."]}}